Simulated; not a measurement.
{"formula": "Y3Au4Si2", "space_group": "C2/m", "property": "Mössbauer parameters", "of": {"nucleus": "197Au"}, "method": {"name": "r²SCAN", "program": "dft", "known_error": "Those of linear gold(I) were 11 to 38% too small, and those of square-planar gold(III) up to 1.9 mm/s off, most of all where the measured one is near zero."}, "notes": ["Spin–orbit coupling is left out, which can move the gradients at and beside Au. In our tests it moved some heavy elements' by next to nothing, and Bi's in Bi₂Se₃ by over half.", "The line was fitted to shifts from −1.47 to +2.45 mm/s, so one outside that range may be further off."], "values": {"sites": {"Au1": {"isomer_shift_mm_per_s": null, "quadrupole_splitting_mm_per_s": 4.75, "Vzz_1e21_V_per_m2": 44.8, "asymmetry": 0.09, "Vzz_axis": "at 90° to its shortest bond (to Si)"}, "Au2": {"isomer_shift_mm_per_s": null, "quadrupole_splitting_mm_per_s": 4.61, "Vzz_1e21_V_per_m2": 42.0, "asymmetry": 0.46, "Vzz_axis": "at 89° to its shortest bond (to Si)"}}}, "structure": {"cell": {"a": 10.719, "b": 4.365, "c": 8.608, "beta": 110.95}, "sites": [["Y", "2a", 0, 0, 0], ["Y", "4i", 0.3352, 0, 0.3361], ["Au", "4i", 0.0579, 0, 0.3799], ["Au", "4i", 0.2864, 0, 0.9305], ["Si", "4i", 0.3937, 0, 0.7205]], "relaxed_in": "r²SCAN", "starting_structure": "a calculated one from the Alexandria database"}, "ground_state": {"method": "r²SCAN", "program": "dft", "energy_above_hull_meV_per_atom": 31, "magnetic_order": "none"}, "notes_on_the_results": {"notes": ["The parameters are for atoms at rest. Velocities are for the γ ray of 77.3 keV. The splitting has the sign of eQVzz, for the ground level's tabulated quadrupole moment Q of +547 mb (Stone, IAEA, INDC(NDS)-0833, 2021). A site's number counts its element's sites in the structure's order.", "At Au1 the isomer shift comes out as +4.53 mm/s.", "At Au2 the isomer shift comes out as +4.81 mm/s.", "By Löwdin's projections in the DFT code, Au1's d orbitals hold 9.56 electrons, and dxy + dx²−y² − (dxz + dyz)/2 − dz² is −0.08, with z along the axis of Vzz; Au2's d orbitals hold 9.60 electrons, and dxy + dx²−y² − (dxz + dyz)/2 − dz² is −0.05, with z along the axis of Vzz. These counts move charge from anions to cations, so they compare only between sites with like neighbours, and to about 0.03 electron. A positive imbalance makes Vzz more positive, but uneven p orbitals, which aren't counted, often outweigh it.", "The isomer shift is against a source in Pt, from the density at the nucleus by a straight line that is fitted to the measured shifts of 12 sites. It misses those by nearly a fifth of their range, so the shift isn't given as a value."]}, "run_times": {"this_property": ["r²SCAN single point with electric field gradients (9 atoms, 2,304 k-points): 95 s on 16 vCPUs (Intel Xeon).", "r²SCAN single point with electric field gradients on a coarser k-mesh as a check (9 atoms, 960 k-points): 2.1 min on 4 vCPUs (Intel Xeon).", "r²SCAN single point (9 atoms, 480 k-points): 13 s on 16 vCPUs (AMD EPYC).", "Together these used 37 vCPU-minutes."]}}